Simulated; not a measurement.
{"formula": "CaSnRuO6", "space_group": "P-31c", "property": "lattice thermal conductivity", "of": {"temperature_K": 300}, "method": {"name": "the phonons' Boltzmann equation with three-phonon, four-phonon and isotope scattering but none by electrons or spins, and wave-like tunnelling between branches, on forces from r²SCAN", "program": "The DFT code, phono3py 4.13 and FourPhonon 1.3, with our own scripts for the force constants", "known_error": "In our test on six metals, against the lattice's part in published calculations that have the electrons' scattering, three came within 15% and three were about 2 to 4 times too high, and four carbides and nitrides that we checked for their high values were 4 to 9 times too high."}, "notes": ["The crystal is taken as perfectly ordered, and any mixing of its elements on one kind of site, as in a solid solution, would usually lower the conductivity, and greatly if their masses differ widely.", "The conductivity is a mean over directions, for the perfect lattice as it is at 0 K, whether or not that survives to this temperature.", "The force constants were fitted to the forces in 78 randomly displaced supercells, without the long-range forces of Born charges, which need a gap.", "The forces are those of the ferromagnetic state that was calculated, at 0 K. Heat that the spins carry is left out, and so is their scattering of phonons. That scattering would lower the lattice's part, above all where the spins are disordered.", "In r²SCAN the crystal has no gap, or one of under 0.1 eV. Heat that electrons carry, which is most of a good metal's, is left out, and so is their scattering of phonons. In our test, InAs, InSb and black phosphorus, whose calculated gaps are under 0.1 eV, came within 13% of their measured conductivities. Cu, TiC and θ-TaN came within 15% of the lattice's part in published calculations that have that scattering, but W was 4 times as high. Al was about 2 to 3.5 times as high as published even without it. TiN, HfN, TaC and NbC, which were checked for their high values, were 4 to 9 times as high as published lattice parts.", "The strongest bonds set the cubic forces' share, which says little of a loosely held atom.", "The carriers' medians are weighted by the heat that each mode carries, and that of the free path needn't be the product of the other two. These medians follow whichever modes still carry the heat, so more scattering can raise them.", "Branches are counted from the lowest at each wavevector.", "The phonons' mesh has 405 wavevectors, and a listed mode's share of the heat is that of all its equivalent wavevectors together. The modes nearest Γ also stand for the longer waves that the mesh misses, so their shares, and those of the lowest frequencies, depend on the mesh.", "Tunnelling between branches is in the conductivity, and is left out of the shares of the heat and of the medians.", "The heat capacity and the diffusivity too are the vibrations' alone.", "The supercells' electrons are smeared by 0.2 eV, which weakens any anomaly that comes from the Fermi surface.", "Wavevectors q are in the reciprocal axes of the conventional cell.", "The values leave out spin–orbit coupling.", "The remaining notes are on the crystal's structure and ground state.", "Without a U, r²SCAN can turn an insulating oxide or halide with moments into a metal.", "The magnetic orders were compared without spin–orbit coupling, which is strong on Ru, and can change which is lowest.", "r²SCAN can give a metal moments that are too large, or that the real one lacks, and can choose the wrong order."], "caution": "The crystal's structure or ground state is in some doubt; see the notes after the results.", "structure": {"cell": {"a": 5.274, "c": 9.799}, "sites": [["Ca", "2b", 0, 0, 0], ["Sn", "2c", "1/3", "2/3", 0.25], ["Ru", "2d", "2/3", "1/3", 0.25], ["O", "12i", 0.0206, 0.3776, 0.6405]], "relaxed_in": "r²SCAN", "starting_structure": "a calculated one from the Alexandria database"}, "values": {"conductivity_W_per_m_K": 4.5, "conductivity_by_axis_W_per_m_K": {"a": 5.3, "b": 5.3, "c": 2.8}, "isotopically_pure_conductivity_W_per_m_K": 4.5, "conductivity_in_100_nm_grains_W_per_m_K": 3.1, "conductivity_by_axis_within_one_100_nm_grain_W_per_m_K": {"a": 3.7, "b": 3.7, "c": 2.1}, "frequency_below_which_heat_is_carried_in_100_nm_grains_cm-1": {"50%": 65, "90%": 178}, "percent_of_heat_by_the_lowest_three_branches_in_100_nm_grains": 56, "lattice_thermal_diffusivity_mm2_per_s": 1.8, "isochoric_heat_capacity_MJ_per_m3_K": 2.44, "heat_carriers": {"median_free_path_nm": 32, "median_speed_km_per_s": 2.7, "median_lifetime_ps": 11, "percent_of_heat_capacity_that_carries_half_the_heat": 0.75}, "frequency_below_which_heat_is_carried_cm-1": {"50%": 56, "90%": 143}, "percent_of_heat_by_frequency_cm-1": {"0 to 25": 5, "25 to 50": 24, "50 to 75": 39, "75 to 100": 10, "100 to 125": 7, "125 to 150": 5, "150 to 175": 2, "175 to 200": 2, "200 to 225": 1, "over 225": 5}, "percent_of_heat_by_branch": {"1": 21, "2": 18, "3": 27, "4": 3, "5": 5, "6": 4, "7 to 54": 21}, "modes_that_carry_the_most_heat": [{"branch": 3, "at": "q = (1/9, 0, 0)", "equivalent_wavevectors": 6, "frequency_cm-1": 54, "speed_km_per_s": 6.5, "lifetime_ps": 28, "percent_of_heat": 13.7}, {"branch": 3, "at": "q = (1/9, 0, 1/5)", "equivalent_wavevectors": 12, "frequency_cm-1": 62, "speed_km_per_s": 5.8, "lifetime_ps": 11, "percent_of_heat": 6.9}, {"branch": 1, "at": "q = (1/9, 0, 1/5)", "equivalent_wavevectors": 12, "frequency_cm-1": 29, "speed_km_per_s": 2.6, "lifetime_ps": 32, "percent_of_heat": 4.3}, {"branch": 2, "at": "q = (1/9, 0, 1/5)", "equivalent_wavevectors": 12, "frequency_cm-1": 32, "speed_km_per_s": 3.3, "lifetime_ps": 19, "percent_of_heat": 4.0}, {"branch": 1, "at": "q = (1/9, 0, 0)", "equivalent_wavevectors": 6, "frequency_cm-1": 21, "speed_km_per_s": 2.5, "lifetime_ps": 53, "percent_of_heat": 3.9}, {"branch": 2, "at": "q = (1/9, 0, 0)", "equivalent_wavevectors": 6, "frequency_cm-1": 29, "speed_km_per_s": 3.5, "lifetime_ps": 17, "percent_of_heat": 2.5}, {"branch": 1, "at": "q = (1/9, 0, 2/5)", "equivalent_wavevectors": 12, "frequency_cm-1": 41, "speed_km_per_s": 2.4, "lifetime_ps": 26, "percent_of_heat": 2.2}, {"branch": 3, "at": "q = (0, 0, 1/5)", "equivalent_wavevectors": 2, "frequency_cm-1": 29, "speed_km_per_s": 4.2, "lifetime_ps": 33, "percent_of_heat": 2.0}], "heat_capacity_weighted_anharmonic_linewidth_percent_of_frequency": 2.4, "cubic_forces_at_classical_thermal_displacements_percent_of_harmonic": 17, "four_phonon_percent_of_heat_carrying_phonons_scattering": 5, "tunnelling_percent_of_conductivity": 8}, "ground_state": {"method": "r²SCAN", "program": "dft", "energy_above_hull_meV_per_atom": 107, "magnetic_order": "ferromagnetic"}, "notes_on_the_results": {"notes": ["The conductivity would be 4% higher without four-phonon scattering, and unchanged in the relaxation-time approximation.", "Our own correction for the longest sound waves, which phono3py's mesh samples poorly, gives 15% of the conductivity.", "The grains' walls are taken to scatter every phonon. The conductivity in grains includes 0.34 W/(m K) of tunnelling, which was calculated again with the walls' scattering added to the modes' widths. The values by axis within one grain include tunnelling.", "Tunnelling isn't calculated again for the mean values without four-phonon scattering and with one isotope of each element, but is held at 0.34 W/(m K).", "By the fitted force constants, the lowest optical mode at Γ is 74 cm⁻¹, moving the atoms mostly perpendicular to c, with 42% of its kinetic energy on Sn, 30% on Ru and 28% on O; and the lowest mode of the waves that double the cell, at A, is 49 cm⁻¹, moving the atoms mostly perpendicular to c, with 37% of its kinetic energy on Sn, 29% on Ru and 27% on O. A mode can be low because its atoms are heavy, so these shares needn't show which atom is held most loosely.", "A separate calculation of its harmonic spectrum, by frozen waves, found no imaginary mode at its own wavevectors.", "The remaining notes are on the crystal's structure and ground state.", "The Ru ions lie on a symmetry axis and, by a rough count from the net moment, may have their d level partly filled. Uniform strains that split it led to no clearly lower state, but no run started from a Jahn–Teller distortion that alternates from ion to ion. So r²SCAN could have missed a gap that needs such a distortion, or an order of the orbitals or charges."]}, "run_times": {"this_property": ["Drawing of randomly displaced supercells: 2 s on 4 vCPUs (AMD EPYC).", "r²SCAN single point, 82 runs (spin-polarised): from 24 s (54 atoms, 3×3×3 k-mesh) to 4.5 min (90 atoms, 30 k-points) on 16 vCPUs, summing to 2.4 h.", "phono3py and FourPhonon, phonon Boltzmann transport with three-phonon scattering and randomly sampled four-phonon processes, after a fit of force constants to given forces (18 atoms, 405 three-phonon q-points): 4.0 min on 16 vCPUs (Intel Xeon).", "Together these used 39 vCPU-hours."]}}